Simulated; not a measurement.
{"what": "The passage of one Ru atom through monolayer 1H-MoS₂ with no defect, at 6% biaxial tension.", "series": ["Metals through monolayer 1H-MoS₂ with no defect, at 6% biaxial tension (the metal changes)", "Ru through monolayer 1H-MoS₂ with no defect, under biaxial tension (the strain changes)"], "method": "Plane-wave PAW DFT in our DFT code, with a smooth cutoff about 450 eV, Gaussian smearing of 0.01 eV, a dipole correction and a search for lower electronic states at each minimum and top. Structures, and every value that names no other method, are from r²SCAN+rVV10 on Γ alone, at its own lattice constant. The values of HSE06+rVV10, rev-vdW-DF2, RPBE are single points at those structures, and not their own minima or saddles. HSE06's rVV10 has our DFT code's own fitted damping. RPBE has no dispersion. Each value under energies includes the change that r²SCAN+rVV10 gave on a Γ-centred 3×3 k-mesh. The periodic cell is neutral, with one guest, and the sheet free-standing, with no substrate, metal film or field. Energies are static, with no zero-point or thermal terms, and with collinear spin and no spin–orbit coupling.", "search": "The learned potential PET-MAD-S 1.6 proposed the structures: it dropped the atom on up to ten spots of each face (or of one, where they're alike) and put it at 16 random places in the sheet, all within 2.5 Å of the cell's middle, and relaxed 14 ways through, of which 2 had their minima relaxed in DFT. The minima and tops given here were then relaxed in r²SCAN+rVV10, with every atom free and the cell fixed, the tops by a climbing elastic band. The atom was also dropped on any of the usual sites that those lacked in r²SCAN+rVV10 itself. The path is the lowest over all those hops, which may be joined through copies by symmetry. Hops that looked far lower than the highest weren't climbed. No path was tried on which the atom stays behind in place of one of the sheet's, so a lower route may exist.", "lab_check": "The barriers are unchecked, as we found no measured one for a metal's passage through a known opening. Against related measurements, mostly on supported sheets or bulk crystals, r²SCAN+rVV10 missed two of our marks. Taking a top under the free atom's energy plus 0.3 eV as passable, it gave 4 of 5 reported outcomes (3 of them inferred with DFT's help), but not the only one that was blocked, Au at bilayer silica. For K on graphene it gave a binding 46% (0.46 eV) stronger, and a height just over 7% lower, than those on graphite, against marks of 25% and 7%. It met our marks on 6 bond lengths in graphene's holes (1.2% off on average; 4 are EXAFS fits of N-doped carbon powders) and on adatoms' sites and magnetism (5 of 6 right, but not Co's site).", "known_errors": "The search can miss a lower path or minimum. A second one, with other random starts and twice the effort, moved 5 of 58 random cases' barriers by over 0.1 eV: one down by 0.4 eV (53%), and four up by 8 to 14%. Another learned potential led DFT to a barrier over 0.1 eV lower in 2 of 27 (by 4 to 5%), and to such a deeper minimum in 1 of 28 (by 7% of its binding). Cells about twice as large moved 10 barriers by 0.05 eV on average (1.5% of their mean, but 45% of the smallest), and their binding energies by up to 7%, though the cases that depend most on the k-mesh weren't among them. In 4 cases VASP, on the same structures, differed by up to 0.02 eV in the barrier (at most 8%) and up to 0.13 eV in the binding energy (29% of that one).", "definitions": "A minimum counts if the guest has pulled none of the sheet's atoms from its place, or else only where no other was found. A landing is the lowest such one that an atom dropped from that side relaxed into, which can lie within the sheet, or at which the proposed paths stopped at over 2.1 Å from the middle on that side, if the way from there has the same top. A barrier is the path's top over that landing, so it leaves out the energy to get away again afterwards. The binding energy is the free atom's and the empty sheet's, less that of the deepest minimum that counts, which needn't lie on the path. A height is over the sheet's middle plane, as that lies about the atom. The solid metal is hcp Ru.", "doubts": ["Some of these results are doubtful; see the notes after them."], "empty_sheet": {"cell": "Mo27S54", "unstrained_lattice_constant_A": 3.172, "faces_are_alike": true, "widest_straight_channel_radius_to_the_nuclei_A": 1.94, "cell_moment_muB": {"r²SCAN+rVV10": 0.0, "HSE06+rVV10": 0.0, "rev-vdW-DF2": 0.0, "RPBE": 0.0}, "highest_filled_and_lowest_empty_level_from_the_upper_vacuum_eV": {"r²SCAN+rVV10": [-5.82, -5.29], "HSE06+rVV10": [-6.12, -5.25]}}, "free_atom_moment_muB": {"r²SCAN+rVV10": 4.0, "HSE06+rVV10": 4.0, "rev-vdW-DF2": 4.0, "RPBE": 4.0}, "outcome": "A trap lies on the path, out of which the atom has to climb about 1.4 eV in r²SCAN+rVV10, more than the barrier from above. In r²SCAN+rVV10 the cell's moment is 2 μB at the upper landing and 0 at the top, so the barrier assumes that the spin changes freely on the way. In its deepest minimum the guest has opened a bond of the sheet, and pushed one Mo 1.5 Å from its site. That minimum still counts, as each atom keeps at least half of its bonds.", "energies": {"barrier_from_above_eV": {"r²SCAN+rVV10": 0.4, "HSE06+rVV10": 0.11, "rev-vdW-DF2": 0.23, "RPBE": 0.67}, "binding_energy_eV": {"r²SCAN+rVV10": 4.24, "HSE06+rVV10": 4.42, "rev-vdW-DF2": 4.65, "RPBE": 3.27}, "top_over_the_free_atom_eV": {"r²SCAN+rVV10": -2.85, "HSE06+rVV10": -2.91, "rev-vdW-DF2": -3.29, "RPBE": -1.92}, "top_over_the_deepest_minimum_eV": {"r²SCAN+rVV10": 1.39, "HSE06+rVV10": 1.5, "rev-vdW-DF2": 1.36, "RPBE": 1.35}, "deepest_minimum_over_the_solid_metal_eV": {"r²SCAN+rVV10": 2.43}, "top_over_the_solid_metal_eV": {"r²SCAN+rVV10": 3.82}}, "agreement": {"barrier_from_above": "The 4 functionals span 0.56 eV (140% of r²SCAN+rVV10's value), and agree on the sign.", "binding_energy": "The 4 functionals span 1.38 eV (33% of r²SCAN+rVV10's value), and agree on the sign.", "top_over_the_free_atom": "The 4 functionals span 1.37 eV (48% of r²SCAN+rVV10's value), and agree on the sign."}, "landing_from_above": {"height_A": 2.62, "nearest_neighbours_A": {"S": [2.3, 2.3, 2.3], "Mo": [2.62]}, "guest_hirshfeld_moment_muB": 1.51, "guest_bader_charge_e": 0.47, "largest_move_of_a_sheet_atom_A": 0.08, "cell_moment_muB": {"r²SCAN+rVV10": 2.0, "HSE06+rVV10": 2.0, "rev-vdW-DF2": 2.0, "RPBE": 2.0}, "highest_filled_and_lowest_empty_level_from_the_upper_vacuum_eV": {"r²SCAN+rVV10": [-5.3, -5.0], "HSE06+rVV10": [-5.52, -4.97]}}, "deepest_minimum": {"height_A": -0.0, "nearest_neighbours_A": {"S": [2.31, 2.31, 2.47, 2.47], "Mo": [2.36, 2.77, 2.78]}, "guest_hirshfeld_moment_muB": 0.0, "guest_bader_charge_e": 0.32, "sheet_bonds_opened": ["Mo–S from 2.45 to 4.05 Å", "Mo–S from 2.45 to 4.05 Å"], "sheet_bonds_made": ["Mo–S from 4.16 to 2.65 Å", "Mo–S from 4.16 to 2.65 Å"], "largest_move_of_a_sheet_atom_A": 1.52, "cell_moment_muB": {"r²SCAN+rVV10": 0.0, "HSE06+rVV10": 0.0, "rev-vdW-DF2": 0.0, "RPBE": 0.0}, "highest_filled_and_lowest_empty_level_from_the_upper_vacuum_eV": {"r²SCAN+rVV10": [-5.89, -5.39], "HSE06+rVV10": [-6.2, -5.38]}}, "top_of_the_path": {"height_A": 0.4, "nearest_neighbours_A": {"S": [2.3, 2.35, 2.39], "Mo": [2.33, 2.65, 2.68]}, "guest_hirshfeld_moment_muB": 0.17, "guest_bader_charge_e": 0.34, "sheet_bonds_opened": ["Mo–S from 2.45 to 3.99 Å", "Mo–S from 2.45 to 3.17 Å", "Mo–S from 2.45 to 2.95 Å"], "largest_move_of_a_sheet_atom_A": 1.09, "cell_moment_muB": {"r²SCAN+rVV10": 0.0, "HSE06+rVV10": 0.0, "rev-vdW-DF2": 0.0, "RPBE": 0.0}, "highest_filled_and_lowest_empty_level_from_the_upper_vacuum_eV": {"r²SCAN+rVV10": [-5.87, -5.52], "HSE06+rVV10": [-6.2, -5.41]}, "energy_of_bending_the_sheet_alone_eV": 4.83}, "path": {"about": "From above to below, in r²SCAN+rVV10, without the finer mesh. Energies count from the landing from above, and the images' include the smearing's entropy.", "steps": [{"minimum_eV": 0.0, "height_A": 2.62, "nearest_neighbours_A": {"S": [2.3, 2.3, 2.3], "Mo": [2.62]}}, {"hop": "climbed", "top_eV": 0.24, "images_height_A": [2.62, 2.08, 1.45, 1.39, 1.51, 1.26], "images_eV": [0.0, 0.24, -0.45, -0.39, -0.19, -0.71], "images_cell_moment_muB": [2.0, 2.0, 0.0, 0.0, 0.0, 0.0], "its_dips_relaxed": [{"minimum_eV": -0.71, "height_A": 1.25, "nearest_neighbours_A": {"Mo": [2.15, 2.85, 2.85], "S": [2.28, 2.28]}}]}, {"minimum_eV": -0.71, "height_A": 1.26, "nearest_neighbours_A": {"Mo": [2.15, 2.85, 2.85], "S": [2.28, 2.28]}}, {"hop": "climbed", "top_eV": 0.34, "images_height_A": [1.26, 1.16, 0.74, 0.4, -0.0], "images_eV": [-0.71, -0.11, 0.0, 0.38, -1.03], "images_cell_moment_muB": [0, 0, 0, 0, 0]}, {"minimum_eV": -1.03, "height_A": -0.0, "nearest_neighbours_A": {"S": [2.31, 2.31, 2.47, 2.47], "Mo": [2.36, 2.77, 2.78]}}, {"hop": "a copy of another by symmetry", "top_eV": 0.34, "images_height_A": [0.0, -0.4, -0.74, -1.16, -1.26], "images_eV": [-1.03, 0.38, 0.0, -0.11, -0.71], "images_cell_moment_muB": [0, 0, 0, 0, 0]}, {"minimum_eV": -0.71, "height_A": -1.26, "nearest_neighbours_A": {"Mo": [2.15, 2.85, 2.85], "S": [2.28, 2.28]}}, {"hop": "a copy of another by symmetry", "top_eV": 0.24, "images_height_A": [-1.26, -1.51, -1.39, -1.45, -2.08, -2.62], "images_eV": [-0.71, -0.19, -0.39, -0.45, 0.24, 0.0], "images_cell_moment_muB": [0.0, 0.0, 0.0, 0.0, 2.0, 2.0], "its_dips_relaxed": [{"minimum_eV": -0.71, "height_A": -1.25, "nearest_neighbours_A": {"Mo": [2.15, 2.85, 2.85], "S": [2.28, 2.28]}}]}, {"minimum_eV": 0.0, "height_A": -2.62, "nearest_neighbours_A": {"S": [2.3, 2.3, 2.3], "Mo": [2.62]}}], "higher_paths_tops_eV": [0.47]}, "structures": {"about": "Cartesian positions in Å, from r²SCAN+rVV10, of the guest and of 24 of the sheet's atoms about its way.", "cell": [[15.132, 8.737, 0.0], [-15.132, 8.737, 0.0], [0.0, 0.0, 17.0]], "empty": ["Mo 0.00 1.94 0.00", "S 1.68 0.97 1.50", "S 1.68 0.97 -1.50", "Mo -3.36 -3.88 0.00", "S -1.68 -4.85 1.50", "S -1.68 -4.85 -1.50", "Mo 0.00 -3.88 0.00", "S 1.68 -4.85 1.50", "S 1.68 -4.85 -1.50", "Mo -1.68 -0.97 0.00", "S 0.00 -1.94 1.50", "S 0.00 -1.94 -1.50", "Mo 3.36 -3.88 0.00", "Mo 1.68 -0.97 0.00", "S 3.36 -1.94 1.50", "S 3.36 -1.94 -1.50", "Mo -5.04 -0.97 0.00", "S -3.36 -1.94 1.50", "S -3.36 -1.94 -1.50", "S -5.04 0.97 1.50", "S -5.04 0.97 -1.50", "Mo -3.36 1.94 0.00", "S -1.68 0.97 1.50", "S -1.68 0.97 -1.50"], "landing_from_above": ["Ru -1.68 -0.97 2.67", "Mo 0.04 1.96 0.01", "S 1.71 0.99 1.51", "S 1.70 0.98 -1.50", "Mo -3.36 -3.93 0.01", "S -1.68 -4.88 1.51", "S -1.68 -4.87 -1.50", "Mo -0.01 -3.93 0.00", "S 1.69 -4.87 1.50", "S 1.68 -4.86 -1.50", "Mo -1.68 -0.97 0.05", "S 0.06 -1.98 1.55", "S -0.01 -1.94 -1.45", "Mo 3.36 -3.88 0.00", "Mo 1.72 -0.94 0.00", "S 3.39 -1.94 1.50", "S 3.37 -1.94 -1.50", "Mo -5.08 -0.94 0.01", "S -3.42 -1.98 1.55", "S -3.35 -1.94 -1.45", "S -5.07 0.99 1.51", "S -5.06 0.98 -1.50", "Mo -3.41 1.96 0.01", "S -1.68 1.04 1.55", "S -1.68 0.96 -1.45"], "deepest_minimum": ["Ru -1.55 -2.01 0.00", "Mo -0.01 2.07 0.00", "S 1.61 0.93 1.48", "S 1.61 0.93 -1.48", "Mo -3.46 -4.02 0.00", "S -1.62 -4.93 1.47", "S -1.62 -4.93 -1.48", "Mo 0.27 -4.11 0.00", "S 1.88 -5.01 1.54", "S 1.88 -5.01 -1.54", "Mo -2.91 -0.08 0.00", "S 0.17 -2.22 1.52", "S 0.17 -2.22 -1.52", "Mo 3.47 -3.98 0.00", "Mo 1.71 -1.07 0.00", "S 3.40 -2.01 1.49", "S 3.40 -2.01 -1.50", "Mo -5.27 -1.18 0.00", "S -3.50 -2.11 1.52", "S -3.50 -2.11 -1.52", "S -4.89 0.92 1.45", "S -4.89 0.92 -1.45", "Mo -3.35 2.46 0.00", "S -1.78 1.37 1.54", "S -1.78 1.37 -1.54"], "top_of_the_path": ["Ru -1.56 -2.28 0.42", "Mo 0.01 2.04 -0.05", "S 1.66 0.97 1.51", "S 1.70 0.93 -1.47", "Mo -3.55 -4.04 0.06", "S -1.60 -4.81 1.50", "S -1.64 -4.91 -1.44", "Mo 0.33 -4.10 0.02", "S 1.90 -5.02 1.54", "S 1.87 -4.98 -1.56", "Mo -2.43 -0.30 -0.43", "S 0.36 -2.22 1.68", "S 0.07 -2.07 -1.26", "Mo 3.47 -3.95 -0.01", "Mo 1.83 -1.00 0.09", "S 3.49 -2.00 1.54", "S 3.43 -1.97 -1.48", "Mo -5.20 -1.05 0.00", "S -3.63 -2.07 1.60", "S -3.61 -2.15 -1.46", "S -5.03 1.03 1.44", "S -4.97 0.98 -1.50", "Mo -3.39 2.27 -0.06", "S -1.79 1.15 1.34", "S -1.67 1.40 -1.78"]}, "notes_on_the_results": {"doubts": ["The finer k-mesh moved r²SCAN+rVV10's barrier from 0.33 to 0.40 eV, so it probably depends on the cell's size too."]}, "run_times": ["relaxation with r²SCAN+rVV10 in our DFT code (3 atoms): 6 s on 8 vCPUs (AMD EPYC).", "starting structures, relaxed by the learned potential PET-MAD-S 1.6 (81 atoms): 42 s on 4 vCPUs (AMD EPYC).", "r²SCAN+rVV10 relaxations in our DFT code, with searches for lower electronic states, 15 runs (81 to 82 atoms): 99 to 1,221 s each on 16 vCPUs (AMD EPYC, Intel Xeon).", "a search for resting places and paths, by the learned potential PET-MAD-S 1.6 (82 atoms): 2,470 s on 8 vCPUs (AMD EPYC).", "r²SCAN+rVV10 climbing elastic band in our DFT code, with a search for lower electronic states at its top, 9 runs (82 atoms): 606 to 2,576 s each on 16 vCPUs (AMD EPYC, Intel Xeon).", "single points in our DFT code, with searches for lower electronic states, by r²SCAN+rVV10, rev-vdW-DF2, RPBE, 5 runs (1 to 82 atoms): 30 to 1,191 s each on 16 vCPUs (AMD EPYC).", "HSE06+rVV10 single point in our DFT code, started from r²SCAN+rVV10's, with searches for lower electronic states, 5 runs (1 to 82 atoms): 26 to 75 s each on one H200.", "single points in our DFT code, with searches for lower electronic states, by r²SCAN+rVV10 (81 atoms): 603 s on 16 vCPUs (AMD EPYC).", "r²SCAN+rVV10 relaxation of the solid metal in our DFT code (2 atoms): 10 s on 8 vCPUs (AMD EPYC)."]}